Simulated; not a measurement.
{"formula": "Mg7Al22O40", "space_group": "Cm", "property": "electric field gradients and quadrupole couplings", "method": {"name": "r²SCAN", "program": "dft", "known_error": "In our tests on 74 crystals, 83 quadrupole couplings of various elements lay typically 10% from the measured ones, and within 25% four times in five, though small ones can be far off."}, "notes": ["The gradients are for atoms at rest. Vzz is the tensor's principal value of largest size. A coupling is the size of eQVzz/h, for the isotope's tabulated quadrupole moment Q (Stone, IAEA, INDC(NDS)-0833, 2021). A site's number counts its element's sites in the structure's order.", "The remaining notes are on the crystal's structure and ground state.", "The gap in r²SCAN is typically 20 to 30% too narrow, by our tests."], "caution": "Some of these results are doubtful; see the notes after them.", "values": {"sites": {"Mg1": {"Vzz_1e21_V_per_m2": -1.05, "asymmetry": 0.28, "isotope": "25Mg", "quadrupole_coupling_size_MHz": 5.05, "highest_NQR_line_MHz": 1.49}, "Mg2": {"Vzz_1e21_V_per_m2": 1.35, "asymmetry": 0.02, "isotope": "25Mg", "quadrupole_coupling_size_MHz": 6.5, "highest_NQR_line_MHz": 1.95}, "Mg3": {"Vzz_1e21_V_per_m2": -1.58, "asymmetry": 0.5, "isotope": "25Mg", "quadrupole_coupling_size_MHz": 7.59, "highest_NQR_line_MHz": 2.18}, "Mg4": {"Vzz_1e21_V_per_m2": -0.38, "asymmetry": 0.56, "isotope": "25Mg", "quadrupole_coupling_size_MHz": 1.83, "highest_NQR_line_MHz": 0.522}, "Mg5": {"Vzz_1e21_V_per_m2": -0.94, "asymmetry": 0.02, "isotope": "25Mg", "quadrupole_coupling_size_MHz": 4.52, "highest_NQR_line_MHz": 1.36}, "Mg6": {"Vzz_1e21_V_per_m2": 0.94, "asymmetry": 0.06, "isotope": "25Mg", "quadrupole_coupling_size_MHz": 4.54, "highest_NQR_line_MHz": 1.36}, "Mg7": {"Vzz_1e21_V_per_m2": 0.85, "asymmetry": 0.8, "isotope": "25Mg", "quadrupole_coupling_size_MHz": 4.07, "highest_NQR_line_MHz": 1.11}, "Al1": {"Vzz_1e21_V_per_m2": -2.39, "asymmetry": 0.19, "Vzz_axis": "along b", "isotope": "27Al", "quadrupole_coupling_size_MHz": 8.47, "highest_NQR_line_MHz": 2.52}, "Al2": {"Vzz_1e21_V_per_m2": -1.46, "asymmetry": 0.44, "Vzz_axis": "along c (towards a neighbouring O)", "isotope": "27Al", "quadrupole_coupling_size_MHz": 5.16, "highest_NQR_line_MHz": 1.5}, "Al3": {"Vzz_1e21_V_per_m2": 1.04, "asymmetry": 0.52, "Vzz_axis": "at 78° to its shortest bond (to O)", "isotope": "27Al", "quadrupole_coupling_size_MHz": 3.67, "highest_NQR_line_MHz": 1.05}, "Al4": {"Vzz_1e21_V_per_m2": -3.08, "asymmetry": 0.11, "Vzz_axis": "towards a neighbouring O", "isotope": "27Al", "quadrupole_coupling_size_MHz": 10.9, "highest_NQR_line_MHz": 3.27}, "Al5": {"Vzz_1e21_V_per_m2": 1.89, "asymmetry": 0.86, "Vzz_axis": "towards a neighbouring O", "isotope": "27Al", "quadrupole_coupling_size_MHz": 6.69, "highest_NQR_line_MHz": 1.81}, "Al6": {"Vzz_1e21_V_per_m2": -0.85, "asymmetry": 0.03, "Vzz_axis": "at 51° to its shortest bond (to O)", "isotope": "27Al", "quadrupole_coupling_size_MHz": 3.01, "highest_NQR_line_MHz": 0.901}, "Al7": {"Vzz_1e21_V_per_m2": -0.51, "asymmetry": 0.56, "Vzz_axis": "along b", "isotope": "27Al", "quadrupole_coupling_size_MHz": 1.82, "highest_NQR_line_MHz": 0.518}, "Al8": {"Vzz_1e21_V_per_m2": -0.79, "asymmetry": 0.01, "Vzz_axis": "at 50° to its shortest bond (to O)", "isotope": "27Al", "quadrupole_coupling_size_MHz": 2.8, "highest_NQR_line_MHz": 0.841}, "Al9": {"Vzz_1e21_V_per_m2": 2.84, "asymmetry": 0.1, "Vzz_axis": "towards a neighbouring O", "isotope": "27Al", "quadrupole_coupling_size_MHz": 10.1, "highest_NQR_line_MHz": 3.01}, "Al10": {"Vzz_1e21_V_per_m2": 1.11, "asymmetry": 0.23, "Vzz_axis": "at 83° to its shortest bond (to O)", "isotope": "27Al", "quadrupole_coupling_size_MHz": 3.94, "highest_NQR_line_MHz": 1.17}, "Al11": {"Vzz_1e21_V_per_m2": 1.24, "asymmetry": 0.14, "Vzz_axis": "at 86° to its shortest bond (to O)", "isotope": "27Al", "quadrupole_coupling_size_MHz": 4.39, "highest_NQR_line_MHz": 1.31}, "Al12": {"Vzz_1e21_V_per_m2": 0.84, "asymmetry": 0.55, "Vzz_axis": "at 76° to its shortest bond (to O)", "isotope": "27Al", "quadrupole_coupling_size_MHz": 2.97, "highest_NQR_line_MHz": 0.846}, "Al13": {"Vzz_1e21_V_per_m2": 1.68, "asymmetry": 0.74, "Vzz_axis": "towards a neighbouring O", "isotope": "27Al", "quadrupole_coupling_size_MHz": 5.97, "highest_NQR_line_MHz": 1.65}, "Al14": {"Vzz_1e21_V_per_m2": -0.71, "asymmetry": 0.79, "Vzz_axis": "at 36° to its shortest bond (to O)", "isotope": "27Al", "quadrupole_coupling_size_MHz": 2.52, "highest_NQR_line_MHz": 0.692}, "Al15": {"Vzz_1e21_V_per_m2": -0.88, "asymmetry": 0.22, "Vzz_axis": "at 41° to its shortest bond (to O)", "isotope": "27Al", "quadrupole_coupling_size_MHz": 3.12, "highest_NQR_line_MHz": 0.926}, "Al16": {"Vzz_1e21_V_per_m2": -2.3, "asymmetry": 0.89, "Vzz_axis": "towards a neighbouring O", "isotope": "27Al", "quadrupole_coupling_size_MHz": 8.17, "highest_NQR_line_MHz": 2.2}, "Al17": {"Vzz_1e21_V_per_m2": -1.65, "asymmetry": 0.22, "Vzz_axis": "towards a neighbouring O", "isotope": "27Al", "quadrupole_coupling_size_MHz": 5.87, "highest_NQR_line_MHz": 1.74}, "O1": {"Vzz_1e21_V_per_m2": -1.08, "asymmetry": 0.34, "isotope": "17O", "quadrupole_coupling_size_MHz": 0.669, "highest_NQR_line_MHz": 0.196}, "O2": {"Vzz_1e21_V_per_m2": -1.12, "asymmetry": 0.07, "isotope": "17O", "quadrupole_coupling_size_MHz": 0.694, "highest_NQR_line_MHz": 0.208}, "O3": {"Vzz_1e21_V_per_m2": -6.96, "asymmetry": 0.44, "isotope": "17O", "quadrupole_coupling_size_MHz": 4.31, "highest_NQR_line_MHz": 1.25}, "O4": {"Vzz_1e21_V_per_m2": -1.35, "asymmetry": 0.02, "isotope": "17O", "quadrupole_coupling_size_MHz": 0.837, "highest_NQR_line_MHz": 0.251}, "O5": {"Vzz_1e21_V_per_m2": 3.12, "asymmetry": 0.36, "isotope": "17O", "quadrupole_coupling_size_MHz": 1.93, "highest_NQR_line_MHz": 0.566}, "O6": {"Vzz_1e21_V_per_m2": -3.28, "asymmetry": 0.47, "isotope": "17O", "quadrupole_coupling_size_MHz": 2.03, "highest_NQR_line_MHz": 0.585}, "O7": {"Vzz_1e21_V_per_m2": -1.14, "asymmetry": 0.02, "isotope": "17O", "quadrupole_coupling_size_MHz": 0.707, "highest_NQR_line_MHz": 0.212}, "O8": {"Vzz_1e21_V_per_m2": 3.58, "asymmetry": 0.04, "isotope": "17O", "quadrupole_coupling_size_MHz": 2.22, "highest_NQR_line_MHz": 0.665}, "O9": {"Vzz_1e21_V_per_m2": -1.62, "asymmetry": 0.56, "isotope": "17O", "quadrupole_coupling_size_MHz": 1.0, "highest_NQR_line_MHz": 0.284}, "O10": {"Vzz_1e21_V_per_m2": -6.85, "asymmetry": 0.49, "isotope": "17O", "quadrupole_coupling_size_MHz": 4.24, "highest_NQR_line_MHz": 1.22}, "O11": {"Vzz_1e21_V_per_m2": -4.54, "asymmetry": 0.93, "isotope": "17O", "quadrupole_coupling_size_MHz": 2.81, "highest_NQR_line_MHz": 0.752}, "O12": {"Vzz_1e21_V_per_m2": -1.48, "asymmetry": 0.0, "isotope": "17O", "quadrupole_coupling_size_MHz": 0.918, "highest_NQR_line_MHz": 0.276}, "O13": {"Vzz_1e21_V_per_m2": 3.77, "asymmetry": 0.27, "isotope": "17O", "quadrupole_coupling_size_MHz": 2.33, "highest_NQR_line_MHz": 0.69}, "O14": {"Vzz_1e21_V_per_m2": -1.69, "asymmetry": 0.05, "isotope": "17O", "quadrupole_coupling_size_MHz": 1.05, "highest_NQR_line_MHz": 0.314}, "O15": {"Vzz_1e21_V_per_m2": 3.47, "asymmetry": 0.11, "isotope": "17O", "quadrupole_coupling_size_MHz": 2.15, "highest_NQR_line_MHz": 0.643}, "O16": {"Vzz_1e21_V_per_m2": 1.64, "asymmetry": 0.18, "isotope": "17O", "quadrupole_coupling_size_MHz": 1.02, "highest_NQR_line_MHz": 0.303}, "O17": {"Vzz_1e21_V_per_m2": -1.75, "asymmetry": 0.37, "isotope": "17O", "quadrupole_coupling_size_MHz": 1.09, "highest_NQR_line_MHz": 0.318}, "O18": {"Vzz_1e21_V_per_m2": -4.05, "asymmetry": 0.69, "isotope": "17O", "quadrupole_coupling_size_MHz": 2.51, "highest_NQR_line_MHz": 0.699}, "O19": {"Vzz_1e21_V_per_m2": -3.64, "asymmetry": 0.15, "isotope": "17O", "quadrupole_coupling_size_MHz": 2.25, "highest_NQR_line_MHz": 0.672}, "O20": {"Vzz_1e21_V_per_m2": 3.93, "asymmetry": 0.09, "isotope": "17O", "quadrupole_coupling_size_MHz": 2.43, "highest_NQR_line_MHz": 0.728}, "O21": {"Vzz_1e21_V_per_m2": -4.33, "asymmetry": 0.92, "isotope": "17O", "quadrupole_coupling_size_MHz": 2.68, "highest_NQR_line_MHz": 0.718}, "O22": {"Vzz_1e21_V_per_m2": 3.44, "asymmetry": 0.7, "isotope": "17O", "quadrupole_coupling_size_MHz": 2.13, "highest_NQR_line_MHz": 0.591}, "O23": {"Vzz_1e21_V_per_m2": 4.82, "asymmetry": 0.94, "isotope": "17O", "quadrupole_coupling_size_MHz": 2.98, "highest_NQR_line_MHz": 0.796}, "O24": {"Vzz_1e21_V_per_m2": -1.7, "asymmetry": 0.34, "isotope": "17O", "quadrupole_coupling_size_MHz": 1.05, "highest_NQR_line_MHz": 0.31}, "O25": {"Vzz_1e21_V_per_m2": -6.7, "asymmetry": 0.59, "isotope": "17O", "quadrupole_coupling_size_MHz": 4.15, "highest_NQR_line_MHz": 1.17}, "O26": {"Vzz_1e21_V_per_m2": -2.95, "asymmetry": 0.85, "isotope": "17O", "quadrupole_coupling_size_MHz": 1.83, "highest_NQR_line_MHz": 0.495}, "O27": {"Vzz_1e21_V_per_m2": -1.5, "asymmetry": 0.2, "isotope": "17O", "quadrupole_coupling_size_MHz": 0.929, "highest_NQR_line_MHz": 0.276}, "O28": {"Vzz_1e21_V_per_m2": -3.04, "asymmetry": 0.64, "isotope": "17O", "quadrupole_coupling_size_MHz": 1.88, "highest_NQR_line_MHz": 0.528}, "O29": {"Vzz_1e21_V_per_m2": -1.48, "asymmetry": 0.34, "isotope": "17O", "quadrupole_coupling_size_MHz": 0.919, "highest_NQR_line_MHz": 0.27}, "O30": {"Vzz_1e21_V_per_m2": -7.1, "asymmetry": 0.54, "isotope": "17O", "quadrupole_coupling_size_MHz": 4.39, "highest_NQR_line_MHz": 1.25}}}, "structure": {"cell": {"a": 9.82, "b": 5.678, "c": 23.395, "beta": 98.23}, "sites": [["Mg", "2a", 0, 0, 0], ["Mg", "2a", 0.0557, 0, 0.1555], ["Mg", "2a", 0.1253, 0, 0.8774], ["Mg", "2a", 0.2491, 0, 0.7523], ["Mg", "2a", 0.4055, 0, 0.2057], ["Mg", "2a", 0.6557, 0, 0.9549], ["Mg", "2a", 0.7177, 0, 0.6749], ["Al", "2a", 0.1438, 0, 0.3868], ["Al", "2a", 0.1829, 0, 0.5999], ["Al", "2a", 0.3281, 0, 0.9783], ["Al", "2a", 0.4617, 0, 0.3589], ["Al", "2a", 0.5039, 0, 0.5732], ["Al", "2a", 0.5293, 0, 0.08], ["Al", "2a", 0.5886, 0, 0.7994], ["Al", "2a", 0.7308, 0, 0.1802], ["Al", "2a", 0.8008, 0, 0.4087], ["Al", "2a", 0.853, 0, 0.5509], ["Al", "2a", 0.918, 0, 0.774], ["Al", "2a", 0.9313, 0, 0.2822], ["Al", "4b", 0.0751, 0.2511, 0.4801], ["Al", "4b", 0.1819, 0.2521, 0.2818], ["Al", "4b", 0.2797, 0.249, 0.0797], ["Al", "4b", 0.3724, 0.2452, 0.8781], ["Al", "4b", 0.4668, 0.2542, 0.6763], ["O", "2a", 0.0531, 0, 0.7219], ["O", "2a", 0.0862, 0, 0.242], ["O", "2a", 0.1587, 0, 0.5241], ["O", "2a", 0.196, 0, 0.0334], ["O", "2a", 0.2739, 0, 0.3307], ["O", "2a", 0.2851, 0, 0.835], ["O", "2a", 0.3772, 0, 0.1233], ["O", "2a", 0.3719, 0, 0.6268], ["O", "2a", 0.4621, 0, 0.9262], ["O", "2a", 0.4906, 0, 0.4329], ["O", "2a", 0.5584, 0, 0.7213], ["O", "2a", 0.6011, 0, 0.2359], ["O", "2a", 0.6645, 0, 0.5272], ["O", "2a", 0.6827, 0, 0.0396], ["O", "2a", 0.7746, 0, 0.8254], ["O", "2a", 0.7809, 0, 0.3285], ["O", "2a", 0.862, 0, 0.1298], ["O", "2a", 0.8755, 0, 0.6279], ["O", "2a", 0.9608, 0, 0.9163], ["O", "2a", 0.9872, 0, 0.4287], ["O", "4b", 0.0106, 0.2405, 0.8244], ["O", "4b", 0.0349, 0.2359, 0.3286], ["O", "4b", 0.1037, 0.2604, 0.626], ["O", "4b", 0.1392, 0.2774, 0.1298], ["O", "4b", 0.2119, 0.2508, 0.4273], ["O", "4b", 0.2424, 0.2292, 0.9293], ["O", "4b", 0.3236, 0.2777, 0.2362], ["O", "4b", 0.3335, 0.2712, 0.7236], ["O", "4b", 0.4231, 0.2243, 0.034], ["O", "4b", 0.4352, 0.248, 0.5275]], "relaxed_in": "r²SCAN", "starting_structure": "a calculated one from the Materials Project"}, "ground_state": {"method": "r²SCAN", "program": "dft", "energy_above_hull_meV_per_atom": 41, "magnetic_order": "none"}, "notes_on_the_results": {"notes": ["By Löwdin's projections, Al1's p orbital along the axis of Vzz holds 0.42 electrons, and the two across it 0.40 each on average; Al4's p orbital along the axis of Vzz holds 0.39 electrons, and the two across it 0.37 each on average; Al9's p orbital along the axis of Vzz holds 0.37 electrons, and the two across it 0.39 each on average. These counts move charge from anions to cations, so they compare only between sites with like neighbours, and to about 0.03 electron. In our tests an imbalance of under 0.2 electron followed the gradient poorly.", "Where the asymmetry is near 1, Vzz's sign and axis say little."]}, "run_times": {"this_property": ["r²SCAN single point with electric field gradients (69 atoms, 64 k-points): 47 s on 16 vCPUs (AMD EPYC).", "r²SCAN single point (69 atoms, 64 k-points): 71 s on 16 vCPUs (AMD EPYC).", "Together these used 31 vCPU-minutes."]}}